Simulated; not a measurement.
{"formula": "La8Co3Rh", "space_group": "Cm", "property": "Bader charges", "method": {"name": "r²SCAN, with Bader's analysis of the density", "program": "our DFT code", "known_error": "In our tests on over 100 crystals, our DFT code's and VASP's mean charges of an element differed by 0.01 e in the median, and by about 0.3 e at most, in perchlorates, where our DFT code's match a calculation with all the electrons."}, "notes": ["Sites are numbered by element in the order of the structure's list, and are given only where an element's atoms differ by 0.05 e or more.", "A Bader charge is not an oxidation state: in a salt it's usually smaller, and in an alloy it also counts how the atoms share the space.", "Our own script averages the atoms' charges, and gives any maximum of the density on a bond between two like atoms of a non-metal or metalloid to those atoms.", "Electrons between the atoms, as in an electride, count as an atom's unless the density has a maximum there.", "The remaining notes are on the crystal's structure and ground state.", "r²SCAN puts the magnetic metals Cr, Fe and Co too low in energy beside many of their compounds, so one that has been made can seem unstable, most of all where that element is among its competing phases."], "values": {"mean_charges_e": {"La": 0.78, "Co": -1.48, "Rh": -1.75}, "charges_of_unlike_sites_e": {"La1": 0.56, "La2": 0.79, "La3": 0.82, "La4": 0.61, "La5": 0.99, "La6": 0.72, "La7": 0.61, "La8": 1.1, "Co1": -1.52, "Co2": -1.49, "Co3": -1.44}, "mean_basin_volumes_Å3": {"La": 36.0, "Co": 26.1, "Rh": 32.3}}, "structure": {"cell": {"a": 16.814, "b": 5.578, "c": 8.95, "beta": 108.33}, "sites": [["La", "2a", 0, 0, 0], ["La", "2a", 0.1002, 0, 0.6716], ["La", "2a", 0.2053, 0, 0.3613], ["La", "2a", 0.3071, 0, 1.0083], ["La", "2a", 0.4313, 0, 0.6889], ["La", "2a", 0.54, 0, 0.3174], ["La", "2a", 0.7751, 0, 0.706], ["La", "2a", 0.8847, 0, 0.3476], ["Co", "2a", 0.0554, 0, 0.3193], ["Co", "2a", 0.261, 0, 0.7193], ["Co", "2a", 0.9511, 0, 0.7181], ["Rh", "2a", 0.3665, 0, 0.3272]], "relaxed_in": "r²SCAN", "starting_structure": "a calculated one from the Alexandria database"}, "ground_state": {"method": "r²SCAN", "program": "our DFT code", "energy_above_hull_meV_per_atom": 143, "magnetic_order": "none"}, "run_times": {"this_property": ["Our DFT code, r²SCAN single point with Bader charges (12 atoms, 225 k-points): 61 s on 16 vCPUs (Intel Xeon)."]}}